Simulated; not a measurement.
{"formula": "InCrS3", "space_group": "P2_1/m", "property": "band gap", "method": {"name": "HSE06, without phonons or spin–orbit coupling", "program": "dft", "known_error": "In our tests on 44 magnetic insulators of 3d metals, HSE06 missed the measured gap, mostly an edge of absorption, by 0.7 eV on average, and was usually too wide."}, "notes": ["Whether the gap is direct is judged in the zone of the magnetic cell, which is twice as large as the crystal's primitive cell and folds its bands.", "HSE06 can open a false gap in a magnetic chalcogenide, pnictide or intermetallic compound of V, Cr, Fe, Co or Ni that is really a metal, or make a real gap far too wide: in one of our tests three times the measured one.", "HSE06 with spin–orbit coupling isn't set up here for magnets.", "Spin–orbit coupling, which is left out, may change this gap.", "The remaining notes are on the crystal's structure and ground state.", "r²SCAN+rVV10 can choose the wrong magnetic order, or give one to a crystal that really has none."], "caution": "The crystal's structure or ground state is in some doubt; see the notes after the results.", "structure": {"cell": {"a": 6.442, "b": 3.627, "c": 8.591, "beta": 90.7}, "sites": [["In", "2e", 0.0959, 0.25, 0.2317], ["Cr", "2e", 0.4165, 0.25, 0.8382], ["S", "2e", 0.1208, 0.25, 0.6659], ["S", "2e", 0.4585, 0.25, 0.3177], ["S", "2e", 0.7327, 0.25, -0.0015]], "relaxed_in": "r²SCAN+rVV10", "starting_structure": "a calculated one from the Alexandria database"}, "values": {"band_gap_eV": 1.64, "gap_type": "indirect", "least_direct_gap_eV": 2.21, "band_gap_with_spin_orbit_eV": null}, "ground_state": {"method": "r²SCAN+rVV10", "program": "dft", "energy_above_hull_meV_per_atom": 71, "band_gap_eV": 1.09, "magnetic_order": "antiferromagnetic"}, "notes_on_the_results": {"notes": ["The remaining notes are on the crystal's structure and ground state.", "The crystal's relaxation moved far from the starting structure."]}, "run_times": {"this_property": ["HSE06 single point with band energies (20 atoms, 18 k-points, bands at 11 k-points, spin-polarised): 58 s on 16 vCPUs (AMD EPYC)."]}}